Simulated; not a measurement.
{"formula": "AuRhF6", "space_group": "R-3", "property": "band gap and magnetic moments under pressure", "method": {"name": "r²SCAN, from cells of slightly less and more volume with the shape and atoms relaxed, at 0 K", "program": "dft", "known_error": "In our tests of r²SCAN on nine mostly stiff crystals without moments, the gap's dE/d ln V was on average 1.0 eV from the measured one and its dE/dP 7 meV per GPa, though a soft crystal's error per GPa can be many times that, and those tests say nothing of a magnet's slopes."}, "notes": ["The slopes leave out spin–orbit coupling, which can change them.", "The remaining notes are on the crystal's structure and ground state.", "The magnetic orders were compared without spin–orbit coupling, which is strong on Rh, and can change which is lowest.", "r²SCAN can choose the wrong magnetic order, or give one to a crystal that really has none."], "caution": "The crystal's structure or ground state is in some doubt; see the notes after the results.", "values": {"gap_slope_with_pressure_meV_per_GPa": 22.9, "gap_slope_with_log_volume_eV": -1.02, "least_direct_gap_slope_with_log_volume_eV": -1.02, "log_moment_slope_with_log_volume": 0.02, "hydrostatic_bulk_modulus_GPa": 44.7}, "structure": {"cell": {"a": 5.013, "c": 14.342}, "sites": [["Au", "3a", 0, 0, 0], ["Rh", "3b", 0, 0, 0.5], ["F", "18f", 0.0126, 0.3225, 0.4212]], "relaxed_in": "r²SCAN", "starting_structure": "a calculated one, made by putting other elements into a structure from the Materials Project or the Crystallography Open Database and relaxing it with the learned potential PET-OMat"}, "ground_state": {"method": "r²SCAN", "program": "dft", "energy_above_hull_meV_per_atom": 51, "band_gap_eV": 0.51, "band_gap_with_spin_orbit_eV": 0.52, "magnetic_order": "ferromagnetic"}, "notes_on_the_results": {"notes": ["With 2% less and more volume (steps of 0.02 in ln V), and the shape and atoms relaxed, in the same magnetic order, the pressure changes by +0.99 and −0.80 GPa, which is a bulk modulus of 44.7 GPa. Each 1% of volume changes a by 0.44% and c by 0.12%.", "The r²SCAN gap changes by +23 meV when squeezed and by −18 meV when stretched, so dE/d ln V is −1.02 eV and dE/dP is 22.9 meV per GPa.", "The gap stays direct, so the least direct gap has nearly the same slope.", "The integral of the spin density's size, which is 0.27 μB per atom, changes by −0.02% when squeezed and by +0.04% when stretched, so d ln m/d ln V is 0.02. The net moment doesn't change.", "The remaining notes are on the crystal's structure and ground state.", "Without a U, the gap in r²SCAN of a compound with moments on an open d shell can be several times too narrow."]}, "run_times": {"this_property": ["r²SCAN relaxation in a fixed cell, 7 runs (8 atoms, 432 k-points, spin-polarised): from 9 s (1 step) to 18 s (5 steps) on 16 vCPUs (AMD EPYC), summing to 81 s.", "r²SCAN single point with band energies, 3 runs (8 atoms, 432 k-points, spin-polarised): from 8 s (bands at 38 k-points) to 10 s (bands at 52 k-points) on 16 vCPUs (AMD EPYC), summing to 26 s.", "Together these used 29 vCPU-minutes."]}}